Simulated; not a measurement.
{"formula": "Sr5SeS4", "space_group": "C2/m", "property": "point defect", "of": {"defect": "Cr on Sr's site", "site": ["Sr", "4i", 0.2019, 0, 0.8045]}, "method": {"name": "HSE06 supercell at one k-point, with the atoms held where r²SCAN+rVV10 left them after a search in PBEsol, and corrected for its size", "program": "VASP 6.6.1, with our DFT code for the band gap and the permittivities, and pydefect 0.10.1 for the correction", "known_error": "Twelve levels of V to Ni in five semiconductors, none an oxide or halide, lay 0.2 eV too near the valence band on average and up to 0.75."}, "notes": ["VASP then ran HSE06 on five of the defect's structures and on the perfect cell, with the atoms held. Those are the states that were stable in r²SCAN or might become so, with any other spin that lay lowest in PBEsol but that neither of the two could hold, and the hybrid hasn't tested any other charge. The valence-band top is the perfect cell's highest level, moved by r²SCAN's step from its k-point to the true top, and the gap of 3.3 eV is HSE06's by our DFT code.", "Only the nearest neighbours are listed, so longer bonds may be left out.", "The remaining notes are on the crystal's structure and ground state.", "The gap in r²SCAN+rVV10 is typically 20 to 30% too narrow, by our tests."], "caution": "Some of these results are doubtful; see the notes after them.", "values": {"host_band_gap_eV": 3.29, "stable_charges": [1, 0, -1], "transition_levels": [{"charges": "+1/0", "above_valence_band_eV": 1.25, "below_conduction_band_eV": 2.04}, {"charges": "0/-1", "above_valence_band_eV": 2.68, "below_conduction_band_eV": 0.61}]}, "structure": {"cell": {"a": 14.216, "b": 4.285, "c": 10.502, "beta": 119.5}, "sites": [["Sr", "2a", 0, 0, 0], ["Sr", "4i", 0.2019, 0, 0.8045], ["Sr", "4i", 0.3969, 0, 0.6034], ["Se", "2c", 0, 0, 0.5], ["S", "4i", 0.2007, 0, 0.2981], ["S", "4i", 0.4008, 0, 0.0996]], "relaxed_in": "r²SCAN+rVV10", "starting_structure": "a calculated one from the Alexandria database"}, "ground_state": {"method": "r²SCAN+rVV10", "program": "our DFT code", "energy_above_hull_meV_per_atom": 5, "magnetic_order": "none"}, "notes_on_the_results": {"notes": ["Charges from +5 to −2 were calculated, in a supercell of 50 atoms whose images lie 10.5 Å apart. There, at one mean-value k-point, away from Γ, VASP relaxed 54 defect structures with PBEsol, and then, with r²SCAN+rVV10, the best at each charge that the defect held. A relaxation stops, often at its first step in the second functional, once it is predicted to gain under 4 meV more in the first or 8 meV in the second, and that gain is counted. One that runs out of steps may have up to 50 meV left. The size correction (after Kumagai and Oba) uses a static permittivity of 10.3. Of two sites it is on the one that is lowest at a charge of +4, by 0.04 eV in PBEsol. Its other charges were started only there, and on another site its levels may differ.", "As the Fermi level rises through the gap, the defect's charge goes from +1 to 0, then −1. (+1/0) lies 1.25 eV above the valence-band top and 2.04 eV below the conduction-band bottom. (0/−1) lies 2.68 eV above the valence-band top and 0.61 eV below the conduction-band bottom.", "Counting from the valence-band top, the study from r²SCAN+rVV10's energies, in the same gap, has (+1/0) at 1.57 eV; (0/−1) at 2.59 eV.", "At a charge of +1, with three unpaired electrons and 92% of the atoms' spin on one Cr, it has 5 S at 2.55 to 2.69 Å and 1 Se at 2.77 Å, where Sr had 5 S at 3.00 to 3.03 Å and 1 Se at 3.07 Å. At a charge of 0, with four unpaired electrons and 97% of the atoms' spin on one Cr, it has 5 S at 2.58 to 3.10 Å and 1 Se at 2.75 Å, where Sr had 5 S at 3.00 to 3.03 Å and 1 Se at 3.07 Å. At a charge of −1, with five unpaired electrons and 97% of the atoms' spin on one Cr, it has 3 S at 2.53 to 2.71 Å and 1 Se at 3.27 Å, where Sr had 5 S at 3.00 to 3.03 Å and 1 Se at 3.07 Å (of which 2 S are now 3.76 Å away), and lies 0.8 Å off the site.", "In HSE06 some of the charge is in a band at a charge of −2, so that state is left out.", "It didn't settle on every site, so a lower one may have been missed. Where Cr has a partly filled d or f shell, its levels are less sure, since its structures and spins come from semilocal functionals, and a hybrid too can misplace such a shell.", "HSE06 often makes so wide a gap too narrow, by a few tenths of an eV or, in the widest, by over 2 eV, so levels may lie further from one edge or both than is given, and one just inside the true gap may be missed."]}, "run_times": {"this_property": ["Our DFT code, r²SCAN single point, 2 runs (10 atoms): 6 s (36 k-points) and 16 s (144 k-points) on 4 vCPUs (AMD EPYC).", "Our DFT code, r²SCAN single point with band energies (10 atoms, 36 k-points, bands at 86 k-points): 8 s on 16 vCPUs (AMD EPYC).", "Our DFT code, r²SCAN single point with band energies (10 atoms, 36 k-points, bands at 33 k-points): 13 s on 4 vCPUs (AMD EPYC).", "Our DFT code, HSE06 single point with band energies (10 atoms, 36 k-points, bands at 1 k-point): 43 s on 16 vCPUs (Intel Xeon).", "Our DFT code, r²SCAN single point with band energies (10 atoms, 81 k-points, bands at 4 k-points): 12 s on 4 vCPUs (Intel Xeon).", "Our DFT code, r²SCAN DFPT Γ-point phonons, permittivity and Born charges with their ground state (10 atoms, 36 k-points, further k-points of its own for the field's response): 22 s on 16 vCPUs (Intel Xeon).", "pydefect, finite-size charge corrections, 59 runs: 2 to 4 s each on 4 vCPUs, summing to 2.5 min.", "Its runs, timed or not, include those on the perfect crystal, and the semilocal search for the defect's structures."]}}